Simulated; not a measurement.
{"formula": "HfVZn4", "space_group": "F-43m", "property": "relaxed structure and formation energy", "method": {"name": "r²SCAN", "program": "dft", "known_error": "On magnetic metals in our tests, it missed measured formation enthalpies by 0.08 eV per atom and volumes by 2% on average. Its competing phases and elements may have used any of our builds. Put on one zero, their energies agreed within 0.13 meV per atom in nine of ten, but about one magnetic run in fifty ended in another state."}, "notes": ["A learned potential took the relaxation's first steps, and DFT finished it. No distortion of lower symmetry was looked for, except any that an order of spins or orbitals brings, so the crystal may be unstable against one.", "The values with spin–orbit coupling rest on a further run, with no atom moved and the spins started along c. All the others leave it out.", "The hull is built from a list of measured and predicted phases of these elements, in the same method. Most of those were relaxed by a learned potential and then loosely by DFT, which in a few left the potential's cell as it was.", "In our tests the cohesive energies of 22 transition metals missed by 0.4 eV per atom on average, and a compound carries its elements' errors in proportion.", "The states at the Fermi level are averaged over about 0.1 eV.", "The formation energy is relative to hcp Hf, bcc V and hcp Zn.", "Our list of phases has no other structure of this formula, so none was compared.", "r²SCAN can give a metal moments that are too large, or that the real one lacks, and can choose the wrong order."], "values": {"formation_energy_eV_per_atom": -0.23, "energy_above_hull_meV_per_atom": 0, "cohesive_energy_eV_per_atom": 3.05, "band_gap_eV": 0.0, "states_at_fermi_level_per_eV_per_atom": 0.35, "unenhanced_sommerfeld_coefficient_mJ_per_K2_per_mol_of_atoms": 0.83, "density_g_per_cm3": 9.02, "volume_Å3_per_atom": 15.06, "magnetic_order": "ferromagnetic", "kind_of_order_is_decided_in_this_method": true, "net_moment_μB_per_formula_unit": 2.79, "formation_energy_with_spin_orbit_eV_per_atom": -0.229, "band_gap_with_spin_orbit_eV": 0.0, "states_at_fermi_level_with_spin_orbit_per_eV_per_atom": 0.36, "dimensions_of_bonding": 3, "is_polar": false, "nearest_neighbours_Å": {"Zn–Zn": 2.52, "Hf–Zn": 2.95, "V–Zn": 2.95}, "neighbours": {"Hf": "12 Zn at 2.95 Å and 4 V at 3.08 Å", "V": "12 Zn at 2.95 Å and 4 Hf at 3.08 Å", "Zn": "6 Zn at 2.52 Å, 3 V at 2.95 Å and 3 Hf at 2.95 Å [icosahedron]"}, "lowest_mixture_of_other_formulas": [{"formula": "HfZn2", "space_group": "Fd-3m", "share_of_atoms": 0.5, "formation_energy_eV_per_atom": -0.288, "structure_is_from": "the Materials Project"}, {"formula": "VZn2", "space_group": "I4/mmm", "share_of_atoms": 0.5, "formation_energy_eV_per_atom": -0.12, "structure_is_from": "Alexandria"}], "energy_above_that_mixture_meV_per_atom": -26}, "structure": {"cell": {"a": 7.124}, "sites": [["Hf", "4a", 0, 0, 0], ["V", "4c", 0.25, 0.25, 0.25], ["Zn", "16e", 0.6249, 0.6249, 0.6249]], "relaxed_in": "r²SCAN", "before_relaxation": {"source": "a calculated one from the Alexandria database", "space_group": "F-43m", "cell": {"a": 7.174}, "sites": [["Hf", "4a", 0, 0, 0], ["V", "4c", 0.25, 0.25, 0.25], ["Zn", "16e", 0.6246, 0.6246, 0.6246]]}}, "notes_on_the_results": {"notes": ["The relaxed crystal is itself among the listed phases, one from Alexandria."]}, "run_times": {"relaxation_and_ground_state": ["The learned potential PET-OMat, first guess at the structure, which DFT may not use (6 atoms): 10 s on 4 vCPUs (AMD EPYC).", "r²SCAN single point, 6 runs: from 7 s (6 atoms, 8×8×8 k-mesh, light settings) to 34 s (12 atoms, 256 k-points, spin-polarised, light settings) on 4 vCPUs (AMD EPYC), summing to 1.9 min.", "r²SCAN single point, 3 runs (spin-polarised): from 14 s (12 atoms, 512 k-points) to 23 s (24 atoms, 128 k-points, light settings) on 16 vCPUs (AMD EPYC), summing to 57 s.", "r²SCAN relaxation (6 atoms, 432 k-points, spin-polarised, 4 steps): 19 s on 4 vCPUs (AMD EPYC).", "r²SCAN relaxation (12 atoms, 256 k-points, spin-polarised, 5 steps): 13 s on 16 vCPUs (AMD EPYC).", "r²SCAN single point with band energies, 2 runs (6 atoms, 1,024 k-points, spin-polarised): 24 s (bands at 22 k-points) and 32 s (bands at 96 k-points) on 4 vCPUs (AMD EPYC).", "r²SCAN single point with density of states (6 atoms, 6×6×6 k-mesh, 12×12×12 k-mesh for the density of states, spin-polarised): 21 s on 4 vCPUs (AMD EPYC).", "r²SCAN+SOC single point with density of states (6 atoms, 6×6×6 k-mesh, 12×12×12 k-mesh for the density of states): 30 s on 16 vCPUs (AMD EPYC).", "Together these used 41 vCPU-minutes."]}}